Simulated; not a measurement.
{"formula": "LaRh2Cu3", "space_group": "P6/mmm", "property": "Bader charges", "method": {"name": "r²SCAN, with Bader's analysis of the density", "program": "our DFT code", "known_error": "In our tests on over 100 crystals, our DFT code's and VASP's mean charges of an element differed by 0.01 e in the median, and by about 0.3 e at most, in perchlorates, where our DFT code's match a calculation with all the electrons."}, "notes": ["A Bader charge is not an oxidation state: in a salt it's usually smaller, and in an alloy it also counts how the atoms share the space.", "Our own script averages the atoms' charges, and gives any maximum of the density on a bond between two like atoms of a non-metal or metalloid to those atoms.", "Electrons between the atoms, as in an electride, count as an atom's unless the density has a maximum there."], "values": {"mean_charges_e": {"La": 1.47, "Rh": -0.59, "Cu": -0.1}, "mean_basin_volumes_Å3": {"La": 20.0, "Rh": 17.2, "Cu": 13.8}}, "structure": {"cell": {"a": 5.059, "c": 4.328}, "sites": [["La", "1a", 0, 0, 0], ["Rh", "2c", "1/3", "2/3", 0], ["Cu", "3g", 0.5, 0, 0.5]], "relaxed_in": "r²SCAN", "starting_structure": "a calculated one from the Alexandria database"}, "ground_state": {"method": "r²SCAN", "program": "our DFT code", "energy_above_hull_meV_per_atom": 79, "magnetic_order": "none"}, "run_times": {"this_property": ["Our DFT code, r²SCAN single point with Bader charges (6 atoms, 1,200 k-points): 17 s on 4 vCPUs (AMD EPYC)."]}}